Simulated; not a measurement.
{"material": "amorphous B₇₄N₂₆ at 3.061 g/cm³", "nominal_atomic_percent": {"B": 74.0, "N": 26.0}, "how_its_cells_were_made": "Learned potentials (NEPs) cooled 6 melts of about 100 atoms (starting temperature 3800 to 4600 K) at 8.7 to 36 K/ps, at the stated density. Of several coolings of each, the amorphous one of lowest energy was annealed by the learned potential PET-MAD. The amorphous ones were 6 from NEP89. VASP, in r²SCAN+rVV10 without spin, then relaxed each glass's atoms at 0 K. Springs hindered gas molecules from forming while it was hot. The density is an input. So fast a quench leaves far more dangling bonds than a real film has, and the composition may really crystallise or unmix.", "cell": "Number 2 of 6. One cell's values scatter about the glass's.", "atoms_in_the_cell": {"B": 74, "N": 26}, "structure": {"method": "A learned potential's quench, last relaxed in r²SCAN+rVV10 by our DFT code.", "cubic_cell_side_angstrom": 8.579, "positions_angstrom": {"B": [[7.55, 6.42, 4.89], [8.04, 8.54, 1.98], [0.81, 1.45, 4.51], [2.32, 4.53, 8.27], [2.62, 6.99, 7.31], [0.45, 4.84, 3.08], [5.26, 0.36, 4.11], [8.11, 2.96, 6.29], [4.77, 0.32, 2.55], [4.91, 1.76, 1.74], [4.6, 3.05, 4.6], [5.96, 2.19, 7.3], [0.33, 5.34, 7.0], [2.75, 0.17, 5.34], [7.64, 6.87, 0.67], [3.28, 4.04, 5.02], [7.13, 8.5, 0.21], [0.51, 4.64, 1.38], [3.9, 7.81, 0.71], [1.48, 0.08, 0.31], [3.3, 1.43, 6.64], [6.65, 4.37, 7.89], [4.48, 5.03, 7.06], [1.67, 1.57, 6.78], [0.23, 1.44, 1.87], [8.02, 1.14, 8.06], [6.73, 6.9, 3.39], [5.59, 0.0, 5.79], [4.15, 6.43, 4.46], [5.34, 6.0, 3.05], [7.6, 4.51, 2.17], [4.94, 6.96, 5.93], [3.78, 6.67, 2.64], [1.16, 3.4, 3.14], [6.76, 5.9, 1.95], [4.94, 6.7, 8.48], [5.34, 3.44, 2.68], [5.89, 6.0, 4.71], [0.88, 7.72, 2.81], [6.38, 5.76, 0.28], [0.62, 7.49, 1.15], [6.24, 4.31, 5.36], [1.33, 6.1, 2.18], [6.62, 7.31, 6.13], [6.69, 2.44, 1.15], [7.16, 0.79, 5.65], [5.17, 4.55, 4.06], [1.8, 6.15, 5.13], [4.5, 3.35, 0.3], [4.9, 0.93, 6.97], [6.47, 8.53, 3.03], [4.56, 2.41, 6.15], [3.75, 0.79, 8.24], [5.1, 5.61, 1.39], [0.09, 3.48, 0.23], [4.78, 1.86, 3.41], [3.17, 3.24, 6.71], [2.16, 0.23, 2.7], [3.2, 4.4, 2.22], [6.11, 0.61, 1.47], [0.71, 6.05, 0.51], [7.43, 2.65, 3.72], [6.58, 7.19, 7.91], [6.43, 1.38, 4.16], [3.1, 2.36, 3.86], [8.21, 7.83, 3.96], [2.41, 2.39, 1.28], [5.42, 8.52, 8.49], [0.57, 8.09, 6.4], [8.4, 4.87, 4.71], [1.77, 3.63, 5.76], [0.76, 6.38, 3.81], [4.19, 8.09, 4.98], [8.07, 6.8, 6.68]], "N": [[3.61, 8.09, 2.17], [5.95, 3.08, 8.51], [2.8, 8.12, 8.38], [2.55, 3.13, 2.64], [8.11, 2.18, 0.68], [1.94, 7.51, 6.02], [2.76, 5.73, 2.24], [7.5, 3.63, 5.0], [8.5, 0.29, 5.06], [0.91, 2.41, 5.8], [4.14, 6.44, 7.13], [1.67, 1.14, 1.48], [0.26, 2.24, 3.31], [1.59, 3.56, 0.51], [4.52, 4.2, 1.58], [7.3, 1.78, 6.81], [1.69, 5.79, 7.93], [0.99, 4.92, 5.72], [3.82, 2.02, 0.7], [5.81, 4.6, 6.67], [2.25, 1.05, 4.11], [8.15, 4.03, 7.49], [6.81, 3.3, 2.44], [3.13, 5.49, 4.92], [0.82, 0.66, 7.59], [3.66, 4.13, 7.88]]}}, "density": {"method": "It's an input.", "g_per_cm3": 3.06}, "pressure": {"method": "The static pressure at that density, in r²SCAN+rVV10 by our DFT code.", "known_error": "It was within 1.5 GPa of VASP's in 19 films. It depends on the quench, and isn't a prediction of a deposited film's stress.", "caution": "Some of these results are doubtful; see the notes after them.", "gpa": 16.1, "notes_on_the_results": {"caution": ["At this density the quenched network is strongly compressed, so the values below aren't those of a film that is free of stress."]}}, "thermal_conductivity": {"method": "Calculated by the harmonic theory of Allen and Feldman, in r²SCAN+rVV10 without spin, by our plane-wave PAW DFT code. That relaxed the cell's atoms again at its volume, to 0.003 eV/Å, and found its force constants by perturbation theory, at 500 eV and the k-point (¼, ¼, ¼). They were interpolated to 4×4×4 wavevectors, with the long-ranged forces of the Born charges. A mode's diffusivity sums its couplings to the others by the heat flux, and we gave that sum's delta function a Gaussian's standard deviation of 2.5 meV, which is four spacings of the lower half of the modes. The modes have Bose–Einstein statistics, and the structure is frozen at every temperature. Anharmonicity, the long free paths of sound waves, any electrons' heat and a film's interfaces are left out.", "known_error": "It failed its check, and can read far too low. For 17 films of silicon nitride, silicon and carbon at room temperature, it gave a median 0.7 of the measured value, and 0.4 to 1.0 for eight in ten. It told them apart no better than one constant does. Hydrogenated silicon came out at a third of the measured value, and a bulk diamond-like carbon at under a tenth. Three carbon films read 0.8 to 1.5 at room temperature, and 0.4 to 0.9 at 100 K.", "cautions": ["Some of these results are doubtful; see the notes after them."], "at_300_k_w_per_m_k": 2.27, "along_x_y_and_z_at_300_k_w_per_m_k": [2.41, 2.32, 2.09], "by_temperature_w_per_m_k": {"100 K": 0.504, "150 K": 0.992, "200 K": 1.48, "250 K": 1.92, "300 K": 2.27, "400 K": 2.79, "500 K": 3.11, "600 K": 3.32}, "notes_on_the_results": {"cautions": ["In this cell, halving or doubling the Gaussian changes the value at 300 K by 13%.", "In this cell, halving or doubling the Gaussian changes the value at 100 K by 42%."]}}, "dielectric_response": {"method": "Perturbation theory in r²SCAN+rVV10 by our DFT code, on a shifted 2×2×2 mesh, with the ions' part from the harmonic modes at Γ. One soft mode can dominate that part in a cell.", "known_error": "These weren't checked against measurements, and defect levels in a quenched cell's gap can inflate them. In 16 cells the electronic constant was a median 7% above that of a method in VASP, and the static one 11%. In this cell, the program warned that the k-points may be too few for this response.", "electronic_dielectric_constant": 15.7, "static_dielectric_constant": 20.9, "mean_born_charges_e": {"B": 0.85, "N": -2.43}}, "run_times": ["r²SCAN+rVV10 relaxation, perturbation theory with a field and Allen–Feldman sums in our DFT code (100 atoms): 337 s on 16 vCPUs (AMD EPYC)."]}